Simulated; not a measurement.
{"material": "bilayer AgNH₃Br", "family": "bilayers of layered halides, oxides and other crystals", "design": {"layer": "AgNH3Br"}, "joint": "bilayer AgNH₃Br", "method": "Two layers in vacuum, at 0 K, with their atoms and lattice relaxed in r²SCAN+rVV10 (PAW, 500 eV, and 700 eV for the lattice). They are also pressed up to 1.2 Å closer and relaxed again, and the lower minimum is kept. Stiffnesses are those between the layers' centres of mass, with each plane of atoms free to move as a whole, and that for shear is the mean of two directions. The parted layers keep the joint's lattice. Where a crystal has two unlike gaps that alternate, only one is calculated. Band gaps are found on a k-mesh, where any spin–orbit shift is r²SCAN's, and any shift to HSE06 is interpolated from a mesh that may be coarser. Energies and forces have no spin–orbit coupling or dipole correction. No other stacking, magnetic order or charge-density wave is sought.", "check_against_measurements": {"summary": "The gap was compared with those of 43 bulk crystals (Crystallography Open Database), 36 of them with halogens outermost. On the 40 that gave a value it was 0.02 Å too wide on average, and 0.11 Å off in a change between two of them, against 1.0 Å for predicting none. Only three had gaps under 2 Å, which came out about 0.16 Å too narrow, and without them the error is 0.09 Å against 0.46. All but one had at most 8 atoms in a layer's cell, as only half of the list does. The comparison leaves out hydroxides, which are unchecked, and five layers with pnictogens outermost that had been compared earlier, one of which was 1.1 Å wider than its bulk crystal. The stiffnesses were compared with 13 crystals' each, nearly all from a bulk crystal's elastic constants or vibrations, which needn't be a bilayer's. A change in the shear stiffness was off by a factor of 2.3, against 2.7 for predicting none, and one in the normal stiffness by a factor of 2.6, which is no better than predicting none. Without that same pnictogen the factors are 1.5 and 1.9. The work of separation is unchecked.", "properties": {"gap between the layers": {"bar": "met", "least_change_taken_as_resolved": "0.35 Å"}}, "failed": {"normal stiffness": "an error in a change of 0.96 in the logarithm, against a bar of 0.25 and 0.88 for predicting no change"}}, "start": "The layers began as they lie in a measured crystal, of space group 11 (the Crystallography Open Database's entry 7103195; Chippindale et al., Chemical Communications, 2008). Their gap began at 1.13 Å. Once relaxed, they were pressed 1.2 Å closer and relaxed again, which led to the same energy, within 0.002 J/m².", "spins": "The calculation has no spin polarisation, since parallel spins didn't lower the energy of one layer, as it began, by over 5 meV a cell.", "k_mesh": [13, 10], "values": {"normal_stiffness_GPa_per_nm": 49.9, "breathing_mode_per_cm": 30.5, "breathing_mode_share_of_rigid_motion": 0.92, "shear_stiffness_GPa_per_nm": 14.9, "shear_modes_per_cm": [14.1, 18.7], "gap_between_outermost_nuclei_angstrom": 0.971, "nearest_atoms": "H–H", "nearest_distance_angstrom": 2.6, "work_of_separation_J_per_m2": 0.314, "rigid_pull_angstrom_and_J_per_m2": [[-0.3605, 0.07], [-0.1805, 0.0145], [-0.0005, 0.0], [0.1795, 0.0098], [0.3595, 0.0325], [0.5395, 0.0611], [0.7195, 0.0911], [0.8995, 0.1201], [1.0795, 0.1467]], "one_layer_as_it_lies_in_the_joint": {"method": "HSE06 plus r²SCAN's spin–orbit shift", "band_gap_eV": 3.78}, "bilayer": {"method": "HSE06 plus r²SCAN's spin–orbit shift", "band_gap_eV": 3.66}}, "structure_before_relaxing": {"lattice_angstrom": [[4.193, 0.0, 0.0], [0.0, 5.873, 0.0], [0.0, 0.0, 27.0]], "symbols": ["Ag", "H", "N", "H", "Ag", "Br", "Br", "H", "H", "N", "H", "H", "Ag", "H", "N", "H", "Ag", "Br", "Br", "H", "H", "N", "H", "H"], "positions_angstrom": [[3.521, 4.405, 10.373], [0.883, 5.133, 12.254], [0.442, 4.405, 12.261], [0.883, 3.676, 12.254], [0.672, 1.468, 9.928], [2.483, 1.468, 11.703], [1.71, 4.405, 8.598], [4.122, 4.405, 12.937], [3.31, 2.196, 8.047], [3.751, 1.468, 8.041], [3.31, 0.74, 8.047], [0.071, 1.468, 7.364], [0.215, 4.405, 17.072], [1.77, 5.133, 18.953], [1.33, 4.405, 18.959], [1.77, 3.676, 18.953], [1.56, 1.468, 16.627], [3.371, 1.468, 18.402], [2.598, 4.405, 15.297], [0.817, 4.405, 19.636], [0.005, 2.196, 14.746], [0.445, 1.468, 14.739], [0.005, 0.74, 14.746], [0.959, 1.468, 14.063]], "layer": [0, 0, 0, 0, 0, 0, 0, 0, 0, 0, 0, 0, 1, 1, 1, 1, 1, 1, 1, 1, 1, 1, 1, 1]}, "structure": {"lattice_angstrom": [[4.1648, 0.0, 0.0], [0.0, 5.6629, 0.0], [0.0, 0.0, 27.0]], "symbols": ["Ag", "H", "N", "H", "Ag", "Br", "Br", "H", "H", "N", "H", "H", "Ag", "H", "N", "H", "Ag", "Br", "Br", "H", "H", "N", "H", "H"], "positions_angstrom": [[3.599, 4.247, 10.306], [1.057, 5.067, 12.341], [0.46, 4.247, 12.243], [1.057, 3.427, 12.341], [0.684, 1.416, 9.952], [2.503, 1.416, 11.758], [1.804, 4.247, 8.49], [3.961, 4.247, 13.015], [3.254, 2.245, 7.895], [3.839, 1.416, 7.989], [3.254, 0.586, 7.895], [0.355, 1.416, 7.24], [0.198, 4.247, 17.048], [1.792, 5.077, 19.105], [1.208, 4.247, 19.011], [1.792, 3.418, 19.105], [1.447, 1.416, 16.695], [3.243, 1.416, 18.51], [2.543, 4.247, 15.243], [0.527, 4.247, 19.761], [-0.175, 2.235, 14.659], [0.422, 1.416, 14.758], [-0.175, 0.596, 14.659], [1.086, 1.416, 13.986]], "layer": [0, 0, 0, 0, 0, 0, 0, 0, 0, 0, 0, 0, 1, 1, 1, 1, 1, 1, 1, 1, 1, 1, 1, 1]}, "run_times": ["r²SCAN+rVV10 single points, 2 runs (12 atoms): 12 to 14 s each on 16 vCPUs (AMD EPYC, Intel Xeon).", "r²SCAN+rVV10 relaxation of the lattice in the DFT code, 2 runs (24 atoms): 319 to 320 s each on 16 vCPUs (AMD EPYC).", "r²SCAN+rVV10 relaxation, 3 runs (12 to 24 atoms): 24 to 234 s each on 16 vCPUs (AMD EPYC, Intel Xeon).", "r²SCAN+rVV10 single points, 19 runs (24 atoms): 44 to 358 s each on 16 vCPUs (AMD EPYC, Intel Xeon).", "r²SCAN+rVV10 band edges, 4 runs (12 to 24 atoms): 11 to 28 s each on 16 vCPUs (AMD EPYC, Intel Xeon).", "r²SCAN spin–orbit band edges (12 atoms): 72 s on 16 vCPUs (AMD EPYC).", "HSE06 band edges, 2 runs (12 to 24 atoms): 202 to 226 s each on 16 vCPUs (AMD EPYC, Intel Xeon).", "r²SCAN spin–orbit band edges (24 atoms): 70 s on 60 vCPUs (AMD EPYC)."]}